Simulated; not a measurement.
{"formula": "Sr2Ag3", "space_group": "Immm", "property": "plasma frequency and Fermi velocity", "method": {"name": "r²SCAN", "program": "The DFT code and BoltzTraP2 26.3.1", "known_error": "In our tests on 28 metals, its plasma frequencies missed the measured ones by 13% in the median and were mostly too high, most of all in the magnets Fe and FeSn, at 1.7 and 2.6 times the measured."}, "notes": ["BoltzTraP2 interpolated the bands from 1586 irreducible k-points. The sums over the Fermi surface are at 300 K, without spin–orbit coupling. The plasma frequency is Drude's, unscreened. All electrons are taken to have one mean free path λ, which isn't calculated. Correlations that make electrons heavier are left out."], "structure": {"cell": {"a": 4.587, "b": 6.38, "c": 9.385}, "sites": [["Sr", "4i", 0, 0, 0.2946], ["Ag", "2b", 0, 0.5, 0.5], ["Ag", "4g", 0, 0.2727, 0]], "relaxed_in": "r²SCAN", "starting_structure": "a calculated one from the Open Quantum Materials Database"}, "values": {"plasma_frequency_eV": 4.26, "rms_fermi_velocity_1e5_m_per_s": 6.78, "resistivity_times_mean_free_path_1e-16_ohm_m2": 19.5, "lowest_plasma_frequency_eV": 3.4, "highest_plasma_frequency_eV": 4.9, "resistivity_times_mean_free_path_along_best_axis_1e-16_ohm_m2": 14.7, "resistivity_times_mean_free_path_along_worst_axis_1e-16_ohm_m2": 29.0}, "ground_state": {"method": "r²SCAN", "program": "dft", "energy_above_hull_meV_per_atom": 32, "magnetic_order": "none"}, "notes_on_the_results": {"notes": ["The plasma frequency is 4.90 eV along b, 4.33 along a and 3.40 along c, with a root mean square of 4.26. On their own k-mesh, these sums have 0.41 states per eV and atom at the Fermi level.", "The resistivity times λ is 14.7 × 10⁻¹⁶ Ω m² along b, 19.6 along a and 29.0 along c, with a harmonic mean of 19.5.", "The remaining notes are on the crystal's structure and ground state.", "Another structure of this formula, one from Alexandria in space group Cmcm, lies 15 meV per atom below the crystal."]}, "run_times": {"this_property": ["r²SCAN single point with band energies, 2 runs (5 atoms, 360 k-points): 32 s (bands at 102 k-points) and 46 s (bands at 250 k-points) on 4 vCPUs (Intel Xeon).", "r²SCAN single point with band energies, 5 runs (5 atoms, 360 k-points): from 9 s (bands at 613 k-points) to 30 s (bands at 320 k-points) on 16 vCPUs, summing to 71 s.", "BoltzTraP2, band interpolation and Boltzmann transport, 4 runs (5 atoms, 4 bands): from 7 s (250 irreducible k-points) to 19 s (1,586 irreducible k-points) on 4 vCPUs (AMD EPYC), summing to 41 s.", "Together these used 27 vCPU-minutes."]}}